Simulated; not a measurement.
{"formula": "Tl2CuNp3O12", "space_group": "P-1", "property": "magnetic ordering temperature, exchange couplings and magnons", "method": {"name": "r²SCAN+U (U = 3 eV on Cu) fit to collinear orders' energies, with a classical Monte Carlo", "program": "The DFT code and UppASD 6.0.2", "known_error": "Our tests had too few crystals with such spins to give its error."}, "notes": ["These values belong to the calculated collinear order, which may well not be the real one, and another order would have others.", "The couplings are from the energies of collinear orders, with the relaxed crystal held. 16 runs were made, in cells of up to 36 atoms. The k-meshes have 32 to 64 points.", "The Curie–Weiss temperature is much rougher than an ordering temperature, and can have the wrong sign where couplings compete.", "With the same couplings, quantum spins S would have mean-field and Curie–Weiss temperatures (S + 1)/S times as large as these classical ones.", "With a U the couplings and magnons may still be too strong. Classical spins order too low, which can hide that in the temperature.", "An element's sites are numbered as they come in the structure.", "The remaining notes are on the crystal's structure and ground state.", "A partly filled 5f shell has several states in r²SCAN, and a calculation can end in one that is up to 0.1 eV per atom above the lowest, with another gap and another ranking of the magnetic orders.", "The ground state's moments on neptunium are the spins alone, without the orbital moments that spin–orbit coupling brings. The real moments on neptunium, and their order, may be quite different, or they may vanish.", "r²SCAN puts the filled 5f levels of neptunium too high and the empty ones too low, so the real gap may be much wider than r²SCAN's, as it was by 1.5 to 2 eV in our tests of three dioxides.", "With spin–orbit coupling a gap in r²SCAN+U is usually too narrow, so it needn't be nearer the real one than the gap without.", "r²SCAN+U can choose the wrong magnetic order, or give one to a crystal that really has none.", "Where Cu is beyond divalent, the gap and the moments can be false: r²SCAN with a U gave both to LaCuO₃, whose films are paramagnetic metals (Wang et al., arXiv:2504.07369, 2025).", "With a U, an order of the d orbitals can distort a crystal far more than it really does."], "caution": "Some of these results are doubtful; see the notes after them.", "values": {"curie_temperature_K": null}, "structure": {"cell": {"a": 7.282, "b": 7.29, "c": 7.78, "alpha": 64.07, "beta": 64.03, "gamma": 65.29}, "sites": [["Tl", "2i", 0.4961, 0.6802, 0.7124], ["Cu", "1a", 0, 0, 0], ["Np", "1b", 0, 0, 0.5], ["Np", "1c", 0, 0.5, 0], ["Np", "1d", 0.5, 0, 0], ["O", "2i", 0.0665, 0.697, 0.045], ["O", "2i", 0.0773, 0.6571, 0.7169], ["O", "2i", 0.0844, 0.074, 0.6426], ["O", "2i", 0.2979, 0.9303, 0.3274], ["O", "2i", 0.299, 0.9577, 0.9323], ["O", "2i", 0.3429, 0.3133, 0.9569]], "relaxed_in": "r²SCAN+U (U = 3 eV on Cu)", "starting_structure": "a calculated one from the Alexandria database"}, "ground_state": {"method": "r²SCAN+U", "program": "dft", "energy_above_hull_meV_per_atom": 74, "magnetic_order": "ferromagnetic", "kind_of_order_is_decided_in_this_method": false}, "notes_on_the_results": {"notes": ["Because of the f moments of Np, none of the figures below is given as a value.", "They are fitted to E = −Σ J e·e over pairs of unit vectors, so a positive J favours parallel spins. There are 7 couplings, out to 7.3 Å, which take in those of longer bonds. Of the couplings, 3 are too small to tell from none, and taken as none. The fit misses the energies by 0.03 meV per spin, where those energies span 24 meV per spin. The spins are Cu 1.0 and Np3 1.0 μB, by the orders' net moments. Spin–orbit coupling is left out, and the functional describes the f moments of Np badly, so what follows may be far from the truth.", "The chief couplings in meV, each with the first atom's number of such neighbours: Cu–Np3 +10.3 (2 at 3.64 Å), +0.05 (2 at 6.65 Å); Cu–Cu +2.8 (2 at 7.29 Å), +1.9 (2 at 7.29 Å).", "All of one atom's couplings add up to: Cu +30.1, Np3 +20.7 meV.", "In the model this order is stable against every small turn, so no spiral, canting or other order lies lower.", "In a classical Monte Carlo (UppASD) it orders at 31 K, against 100 K in mean field. In one direction its order has next to no stiffness, since its layers or chains are hardly coupled or since couplings cancel, and a lone layer or chain of such spins never quite orders. So the Monte Carlo's figure is only an estimate: the temperature at which the order spreads across the finite sample that was simulated, or across one of its layers. Whether and where the real crystal orders would depend on its anisotropy and on quantum fluctuations, which are left out. The Curie–Weiss temperature is +98 K for these classical spins.", "Magnons, by UppASD's linear spin-wave theory without anisotropy: their band is 95 meV wide, and some spins twist almost freely, at least in one direction, so no stiffness is given for the long waves.", "The remaining notes are on the crystal's structure and ground state.", "The crystal's relaxation began in space group R-3m with 18 atoms in the primitive cell, and didn't keep that symmetry.", "The magnetic order is undecided, since the lowest states are too close to rank with confidence."]}, "run_times": {"this_property": ["r²SCAN+U single point, 16 runs (spin-polarised): from 26 s (18 atoms, 4×4×4 k-mesh) to 7.0 min (36 atoms, 32 k-points) on 16 vCPUs, summing to 26 min.", "UppASD, classical Heisenberg Monte Carlo temperature scan with the model's ground state and spin waves (2 spins and 6 couplings per cell, supercells of some thousands of spins): 31 s on 16 vCPUs (AMD EPYC).", "Together these used 7.0 vCPU-hours."]}}